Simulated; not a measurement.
{"formula": "CsOH", "space_group": "Cmc2_1", "property": "relaxed structure and ground state", "method": {"name": "MS2", "program": "VASP 6.6.1", "in_general": "The crystal is relaxed with density functional theory in VASP, a plane-wave PAW code, using MS2, a meta-GGA functional, with spin. DFT starts from a learned potential's guess (PET-MAD or PET-OMat) where that lies near the starting structure, and from the starting structure too where the guess goes far. A few collinear magnetic orders are tried wherever a moment survives, and the relaxation keeps the starting symmetry unless such an order lowers it. All this is at 0 K, for perfectly ordered crystals, without zero-point energy, spin–orbit coupling, a Hubbard U or long-range dispersion forces. VASP gives the energies, forces and stresses, and our own optimiser moves the atoms and the cell, with the stress corrected for the finite cutoff. In our tests, runs on one structure settled in states up to 0.17 eV per atom apart, and volumes were up to 8% too small.", "caveats": ["At room temperature it is in Cmcm, with each H in one of two places at random. This is an ordered model of it."]}, "structure": {"cell": {"a": 4.345, "b": 11.441, "c": 4.495}, "sites": [["Cs", "4a", 0, 0.1383, 0], ["O", "4a", 0, 0.4035, 0.0351], ["H", "4a", 0, 0.4637, 0.883]], "relaxed_in": "MS2", "starting_structure": "a calculated one from the Materials Project", "before_relaxation": {"space_group": "Cmc2_1", "cell": {"a": 4.322, "b": 11.383, "c": 4.504}, "sites": [["Cs", "4a", 0, 0.1384, 0], ["O", "4a", 0, 0.4083, 0.0287], ["H", "4a", 0, 0.467, 0.8709]]}}, "values": {"volume_Å3_per_atom": 18.62, "density_g_per_cm3": 4.46, "formation_energy_eV_per_atom": -1.297, "band_gap_eV": 4.35, "least_direct_gap_eV": 4.35, "magnetic_order": "none"}, "notes_on_the_results": {"notes": ["Relaxed CsOH: space group Cmc2_1, 6 atoms in the primitive cell, 18.62 Å³ per atom, 4.46 g/cm³", "Neighbours: Cs has 7 O at 3.04 to 3.46 Å. O has 1 H at 0.97 Å and 7 Cs at 3.04 to 3.46 Å. H has 1 O at 0.97 Å, and faces 1 O at 2.18 Å (O–H···O 179°). The shortest Cs–Cs distance is 3.88 Å.", "The strongest bonds, judged by their lengths, form a three-dimensional network, which would be layers without the Cs–O bonds of 3.46 Å or more.", "Formation energy: −1.297 eV per atom, from bcc Cs (space group Im-3m), O₂ molecules and H₂ molecules.", "Magnetism: no moments survive from a start with parallel spins.", "Band gap (MS2): 4.35 eV, direct, at Γ."]}, "run_times": {"this_calculation": ["VASP, MS2 single point, 2 runs (6 atoms): 47 s (200 k-points) and 70 s (48 k-points, spin-polarised, light settings) on 4 vCPUs (AMD EPYC).", "The learned potential PET-OMat, finite-difference Hessian to precondition DFT's relaxation (6 atoms): 9 s on 4 vCPUs (AMD EPYC).", "VASP, MS2 relaxation (6 atoms, 48 k-points, 5 steps): 1.7 min on 4 vCPUs (AMD EPYC).", "VASP, MS2 single point with band energies (6 atoms, 96 k-points, bands at 118 k-points): 2.2 min on 4 vCPUs (AMD EPYC).", "Together these used 24 vCPU-minutes."]}}